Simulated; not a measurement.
{"material": "amorphous SiO₂/largely crystalline HfO₂ with an oxide layer of 75% Ag and 25% Sr", "family": "dipole layers between amorphous silica and largely crystalline hafnia", "design": {"dopant": "Ag", "codopant": "Sr", "share": 25}, "added_cations_1e14_per_cm2": {"Ag": 5.44, "Sr": 1.81}, "method": "Learned potentials made this structure. NEP89 quenched the two films, and PET-MAD relaxed them, and then, with every mass set to 25 u, melted the middle of the stack at 5000 K, held it at 3200 K for 4.5 ps, cooled it to 1400 K in 9 ps and then to 100 K, and relaxed it. r²SCAN at 500 eV (PAW, Γ point, dipole correction) then relaxed it for up to 12 steps, towards 0.12 eV/Å. Atoms tagged 0 stayed where the potentials put them, and those tagged 2 moved as one body. The undoped stacks' and crystalline oxides' values were calculated beforehand in the DFT code, with the same PAW files. A threshold shift is the vacuum step of a blank, which is the same stack with a layer of HfO₂, less this stack's.", "check_against_measurements": "This method missed its check: for six elements, differences between mean shifts were 0.32 V off, where 0.25 was allowed and predicting no change gives 0.44. That supports a large change's direction, and not its size. The other quantities are unchecked. No measured shift was compared for Ag. Measured with Sr alone, in other stacks: the most negative of five caps of unknown dose (Kirsch et al., Applied Physics Letters, 2008), whose shifts were 0.25 to 0.6 V in size (Sivasubramani et al., VLSI Symposium 2007).", "limits": "There is no silicon channel, gate metal or fixed charge, and the layer was put at the interface by hand. The potentials have no explicit long-range electrostatics. PET-MAD's energies favour large dipoles more than r²SCAN's do, so it probably exaggerates differences between layers. The slab's free faces can set its gap. The melt's height is fixed by an assumed volume for each oxide, which the added thickness mostly repeats.", "note": "This is one small glass. Its step scatters from glass to glass by 0.6 to 1.2 V, depending on the layer, so only the mean of many is a prediction. A state's shares are as the DFT code divides it among the atoms, and another division would give other shares.", "zero_of_the_shifts": "The blank only adds HfO₂ to HfO₂, which should shift nothing, yet its vacuum step lies 0.26 ± 0.05 V from that of the stack with no layer, for an unknown cause. So the zero of these shifts is unsure by about that much, and those from the blank were mostly more negative than the measured ones.", "threshold_shift_of_all_cells_V": {"mean": -1.051, "standard_error": 0.075, "cells": 123, "mean_from_the_stack_with_no_layer": -0.787}, "r2SCAN": {"vacuum_step_hafnia_less_silica_eV": -0.752, "slab_gap_eV": 2.774, "highest_filled_state_shares": {"Si": 0.02, "O": 0.48, "Hf": 0.01, "Ag": 0.49, "Sr": 0.0}, "lowest_empty_state_shares": {"Si": 0.06, "O": 0.51, "Hf": 0.07, "Ag": 0.34, "Sr": 0.02}, "threshold_shift_V": -0.774, "largest_force_left_eV_per_angstrom": 0.076, "dopants": {"Ag": {"effective_coordination_number": 3.25, "oxygen_bond_angstrom": 2.312, "share_of_its_oxygens_on_Si": 0.61, "share_of_its_oxygens_on_Hf": 0.44}, "Sr": {"effective_coordination_number": 4.63, "oxygen_bond_angstrom": 2.481, "share_of_its_oxygens_on_Si": 0.5, "share_of_its_oxygens_on_Hf": 0.6}}, "Si_O_Si_bridges": 41, "oxygens_on_one_Si": 14, "O_O_bonds": 0}, "structure_from_the_learned_potentials": {"cell_angstrom": [10.5, 10.5, 29.0], "elements": "Si Si O O Si O Si O Si Si O O O O O O Si O O Si O O Si O O O O O Si O O O O Si O O Si Si O O Si O Si Si O O Si Si O O O O O O Si O O O O O O O Si O O Si O Si Si O O Si O O O Hf Hf O Hf Hf O Hf Hf O O O O O O Hf O O O O O O O O O Hf Hf O O O Hf Hf O O O Hf O O O O Hf O Hf O O Hf Hf O Hf Hf Hf Hf O O O O O Hf O Hf O O O O O Hf O O O Hf Ag O O Sr Ag O Ag O Ag Ag Sr Ag O", "tags": "1010111100011110001000011011000000011001111000111010100111000110000100011122122211121221221112212221211211121222212111221211212111222211212111221111111111111", "positions_angstrom": [[0.175, 3.977, 12.313], [3.743, 7.962, 6.462], [9.855, 6.946, 14.458], [6.683, 7.696, 8.357], [8.747, 5.928, 13.87], [1.219, 7.772, 9.847], [9.252, 10.1, 11.163], [2.726, 5.637, 9.534], [7.82, 4.75, 7.515], [2.595, 2.684, 7.791], [5.491, 1.182, 6.628], [6.177, 2.658, 15.598], [6.71, 2.836, 11.342], [4.893, 2.775, 13.153], [8.045, 0.55, 10.794], [7.615, 5.301, 9.033], [2.109, 6.927, 8.771], [10.08, 1.79, 8.627], [6.223, 6.872, 10.741], [6.416, 6.373, 9.241], [4.412, 10.348, 8.59], [3.906, 3.559, 8.11], [4.159, 0.345, 7.054], [10.445, 2.579, 13.224], [9.82, 0.027, 12.624], [9.396, 4.462, 7.351], [3.816, 1.747, 15.306], [5.561, 0.427, 11.519], [6.806, 7.455, 6.745], [1.114, 6.364, 7.639], [6.284, 1.548, 9.124], [2.072, 2.208, 9.227], [2.573, 7.153, 5.61], [4.028, 4.717, 9.231], [5.128, 5.672, 8.578], [0.084, 3.516, 10.71], [10.293, 8.52, 9.748], [6.64, 1.864, 7.559], [7.368, 5.939, 6.489], [5.772, 5.128, 12.586], [2.646, 8.181, 15.386], [9.442, 4.895, 12.766], [0.556, 1.119, 12.808], [9.496, 8.738, 6.817], [3.752, 9.564, 6.162], [1.523, 3.654, 7.118], [4.771, 2.969, 14.798], [0.592, 2.166, 9.915], [4.455, 4.008, 10.649], [0.493, 5.216, 5.422], [7.691, 6.803, 12.987], [6.892, 3.44, 7.282], [1.544, 0.529, 13.89], [9.544, 8.254, 8.378], [1.056, 6.641, 6.047], [9.207, 8.431, 11.018], [10.422, 10.13, 9.988], [1.122, 1.325, 11.281], [3.296, 7.754, 8.026], [2.926, 1.389, 6.9], [8.011, 1.134, 7.162], [8.095, 5.077, 15.072], [5.452, 3.696, 11.928], [10.473, 7.84, 5.864], [5.292, 7.533, 6.129], [9.605, 1.288, 7.133], [10.063, 10.273, 6.752], [6.594, 1.33, 10.692], [0.107, 3.94, 6.414], [7.954, 8.522, 6.275], [10.096, 2.412, 6.025], [6.191, 6.701, 12.4], [3.166, 2.221, 19.672], [0.371, 5.713, 19.93], [1.742, 4.011, 21.761], [8.461, 0.51, 23.143], [4.403, 3.952, 19.467], [4.46, 7.516, 21.568], [3.215, 0.512, 23.153], [5.876, 2.262, 22.042], [0.293, 2.366, 19.848], [1.724, 8.902, 18.421], [2.341, 0.547, 15.777], [9.712, 4.014, 21.557], [2.72, 4.262, 18.318], [9.711, 0.513, 21.561], [4.511, 2.265, 23.519], [0.988, 1.837, 16.528], [4.46, 0.516, 21.565], [0.628, 5.762, 22.043], [1.144, 4.932, 15.699], [0.278, 7.358, 17.842], [2.732, 7.1, 18.68], [9.71, 7.513, 21.558], [1.741, 7.514, 21.763], [5.658, 7.622, 17.757], [9.759, 2.265, 23.517], [7.319, 9.263, 23.567], [7.318, 5.758, 23.572], [6.466, 2.433, 17.613], [5.876, 9.262, 22.045], [2.552, 0.431, 17.954], [2.301, 7.51, 13.937], [2.068, 2.262, 23.578], [9.536, 7.401, 19.437], [1.592, 2.488, 18.37], [3.261, 9.265, 19.686], [2.069, 9.263, 23.577], [5.586, 0.566, 17.863], [3.213, 7.512, 23.155], [6.99, 0.512, 21.751], [4.461, 4.02, 21.567], [1.74, 0.512, 21.765], [0.43, 9.101, 19.864], [0.628, 2.262, 22.046], [5.701, 2.296, 19.805], [1.519, 5.75, 17.571], [5.25, 5.756, 19.968], [9.76, 9.258, 23.517], [8.464, 7.509, 23.144], [9.457, 4.152, 19.445], [7.317, 2.26, 23.566], [4.243, 0.516, 19.451], [6.708, 9.292, 17.796], [0.627, 9.261, 22.046], [2.453, 5.476, 14.402], [6.991, 4.012, 21.752], [8.372, 5.79, 19.154], [8.322, 2.775, 18.198], [5.733, 9.312, 19.859], [6.987, 7.51, 21.759], [3.213, 4.012, 23.154], [9.759, 5.76, 23.514], [8.464, 4.01, 23.142], [5.495, 4.066, 17.829], [3.727, 9.385, 15.309], [4.51, 5.763, 23.529], [1.524, 9.082, 16.252], [2.067, 5.763, 23.574], [4.542, 7.576, 19.448], [4.034, 4.404, 14.949], [8.402, 8.949, 18.737], [4.512, 9.265, 23.523], [5.873, 5.76, 22.05], [3.505, 0.764, 10.527], [0.195, 4.116, 17.882], [1.575, 4.628, 12.773], [5.601, 9.979, 13.939], [8.909, 0.624, 19.414], [5.271, 7.84, 12.961], [0.386, 8.335, 13.071], [7.146, 9.713, 15.94], [5.095, 8.951, 10.18], [6.809, 6.062, 16.57], [9.708, 3.388, 15.745], [8.621, 8.376, 15.386], [2.862, 6.762, 16.174]]}, "structure_after_r2SCAN": {"cell_angstrom": [10.5, 10.5, 29.0], "elements": "Si Si O O Si O Si O Si Si O O O O O O Si O O Si O O Si O O O O O Si O O O O Si O O Si Si O O Si O Si Si O O Si Si O O O O O O Si O O O O O O O Si O O Si O Si Si O O Si O O O Hf Hf O Hf Hf O Hf Hf O O O O O O Hf O O O O O O O O O Hf Hf O O O Hf Hf O O O Hf O O O O Hf O Hf O O Hf Hf O Hf Hf Hf Hf O O O O O Hf O Hf O O O O O Hf O O O Hf Ag O O Sr Ag O Ag O Ag Ag Sr Ag O", "tags": "1010111100011110001000011011000000011001111000111010100111000110000100011122122211121221221112212221211211121222212111221211212111222211212111221111111111111", "positions_angstrom": [[0.108, 4.002, 12.224], [3.743, 7.962, 6.462], [9.763, 6.982, 14.43], [6.683, 7.696, 8.357], [8.68, 5.964, 13.814], [1.225, 7.776, 9.845], [9.198, 10.065, 11.12], [2.726, 5.636, 9.531], [7.82, 4.75, 7.515], [2.595, 2.684, 7.791], [5.491, 1.182, 6.628], [6.03, 2.578, 15.379], [6.687, 2.752, 11.38], [4.707, 2.722, 13.028], [7.958, 0.448, 10.732], [7.615, 5.301, 9.033], [2.109, 6.927, 8.771], [10.08, 1.79, 8.627], [6.166, 6.87, 10.731], [6.416, 6.373, 9.241], [4.412, 10.348, 8.59], [3.906, 3.559, 8.11], [4.159, 0.345, 7.054], [10.387, 2.594, 13.126], [9.715, 0.068, 12.572], [9.396, 4.462, 7.351], [3.603, 1.786, 15.242], [5.486, 0.366, 11.471], [6.806, 7.455, 6.745], [1.114, 6.364, 7.639], [6.284, 1.548, 9.124], [2.072, 2.208, 9.227], [2.573, 7.153, 5.61], [4.028, 4.717, 9.231], [5.128, 5.672, 8.578], [0.004, 3.542, 10.628], [10.293, 8.505, 9.748], [6.64, 1.864, 7.559], [7.368, 5.939, 6.489], [5.82, 5.05, 12.554], [2.452, 8.153, 15.192], [9.395, 4.919, 12.727], [0.475, 1.132, 12.712], [9.496, 8.738, 6.817], [3.752, 9.564, 6.162], [1.523, 3.654, 7.118], [4.595, 2.941, 14.663], [0.575, 2.206, 9.877], [4.46, 3.989, 10.616], [0.493, 5.216, 5.422], [7.65, 6.841, 12.906], [6.892, 3.44, 7.282], [1.509, 0.486, 13.703], [9.544, 8.254, 8.378], [1.056, 6.641, 6.047], [9.202, 8.393, 11.01], [10.384, 10.116, 9.966], [1.054, 1.335, 11.208], [3.296, 7.754, 8.026], [2.926, 1.389, 6.9], [8.011, 1.134, 7.162], [7.96, 5.102, 14.965], [5.42, 3.643, 11.896], [10.473, 7.84, 5.864], [5.292, 7.533, 6.129], [9.605, 1.288, 7.133], [10.063, 10.273, 6.752], [6.542, 1.273, 10.682], [0.107, 3.94, 6.414], [7.954, 8.522, 6.275], [10.096, 2.412, 6.025], [6.138, 6.646, 12.383], [2.793, 2.164, 19.384], [-0.03, 5.64, 19.626], [1.314, 3.932, 21.462], [8.034, 0.43, 22.844], [4.027, 3.878, 19.161], [4.033, 7.436, 21.268], [2.787, 0.433, 22.853], [5.448, 2.182, 21.743], [-0.09, 2.305, 19.558], [1.328, 8.83, 18.16], [2.151, 0.516, 15.622], [9.285, 3.935, 21.257], [2.339, 4.219, 18.059], [9.284, 0.434, 21.261], [4.083, 2.186, 23.22], [0.699, 1.762, 16.247], [4.033, 0.436, 21.265], [0.201, 5.683, 21.743], [0.952, 4.813, 15.432], [-0.114, 7.313, 17.541], [2.306, 7.02, 18.448], [9.282, 7.434, 21.258], [1.314, 7.435, 21.463], [5.243, 7.565, 17.45], [9.332, 2.185, 23.218], [6.892, 9.184, 23.267], [6.891, 5.678, 23.272], [6.131, 2.305, 17.407], [5.448, 9.183, 21.745], [2.173, 0.36, 17.748], [2.219, 7.494, 13.715], [1.641, 2.183, 23.279], [9.14, 7.311, 19.14], [1.223, 2.444, 18.101], [2.859, 9.178, 19.422], [1.642, 9.183, 23.278], [5.181, 0.473, 17.578], [2.786, 7.433, 22.855], [6.563, 0.432, 21.452], [4.033, 3.94, 21.268], [1.313, 0.433, 21.465], [0.015, 9.03, 19.575], [0.201, 2.182, 21.747], [5.315, 2.204, 19.525], [1.129, 5.684, 17.297], [4.864, 5.68, 19.659], [9.333, 9.179, 23.218], [8.037, 7.429, 22.844], [9.072, 4.078, 19.153], [6.89, 2.18, 23.266], [3.843, 0.435, 19.173], [6.31, 9.212, 17.554], [0.2, 9.182, 21.746], [2.33, 5.453, 14.249], [6.564, 3.933, 21.453], [7.986, 5.705, 18.812], [7.978, 2.662, 17.984], [5.322, 9.231, 19.566], [6.56, 7.431, 21.46], [2.786, 3.932, 22.854], [9.332, 5.68, 23.215], [8.036, 3.93, 22.842], [5.128, 3.928, 17.531], [3.551, 9.347, 15.222], [4.083, 5.684, 23.229], [1.267, 9.04, 15.973], [1.64, 5.683, 23.274], [4.131, 7.492, 19.154], [3.925, 4.407, 14.792], [7.972, 8.846, 18.53], [4.085, 9.185, 23.224], [5.446, 5.68, 21.751], [3.429, 0.714, 10.537], [-0.186, 4.044, 17.581], [1.535, 4.635, 12.58], [5.437, 9.915, 13.829], [8.564, 0.524, 19.056], [5.152, 7.717, 12.967], [0.28, 8.357, 13.015], [6.947, 9.736, 15.777], [4.997, 8.89, 10.133], [6.53, 6.006, 16.391], [9.36, 3.227, 15.484], [8.492, 8.407, 15.343], [2.577, 6.728, 15.989]]}, "run_times": ["melt and quench of 2 cells with the learned potential PET-MAD, 64 runs (157 atoms): 2,708 to 5,599 s each on 4 vCPUs (AMD EPYC, Intel Xeon).", "r²SCAN relaxation, 125 runs (157 atoms): 108 to 845 s each on 16 vCPUs (AMD EPYC, Intel Xeon).", "HSE06 single point, 4 runs (157 atoms): 424 to 968 s each on 16 vCPUs (AMD EPYC, Intel Xeon)."]}